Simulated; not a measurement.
{"formula": "Ti2Pt9Au", "space_group": "P4/mmm", "property": "electric field gradients and quadrupole couplings", "method": {"name": "r²SCAN", "program": "dft", "known_error": "These runs use's own PAW data, which differ from the ground state's."}, "notes": ["The gradients are for atoms at rest. Vzz is the tensor's principal value of largest size. A coupling is the size of eQVzz/h, for the isotope's tabulated quadrupole moment Q (Stone, IAEA, INDC(NDS)-0833, 2021). A site's number counts its element's sites in the structure's order.", "Spin–orbit coupling is left out, which can move the gradients at and beside Pt and Au. In our tests it moved some heavy elements' by next to nothing, and Bi's in Bi₂Se₃ by over half."], "caution": "Some of these results are doubtful; see the notes after them.", "values": {"sites": {"Ti": {"Vzz_1e21_V_per_m2": -0.18, "asymmetry": 0.0, "isotope": "49Ti", "quadrupole_coupling_size_MHz": 1.05, "highest_NQR_line_MHz": 0.226}, "Pt1": {"Vzz_1e21_V_per_m2": null}, "Pt2": {"Vzz_1e21_V_per_m2": -5.08, "asymmetry": 0.02}, "Pt3": {"Vzz_1e21_V_per_m2": -6.83, "asymmetry": 0.0}, "Pt4": {"Vzz_1e21_V_per_m2": -5.61, "asymmetry": 0.6}, "Au": {"Vzz_1e21_V_per_m2": 6.1, "asymmetry": 0.0, "Vzz_axis": "along c", "isotope": "197Au", "quadrupole_coupling_size_MHz": 80.7, "highest_NQR_line_MHz": 40.4}}}, "structure": {"cell": {"a": 3.928, "c": 11.909}, "sites": [["Ti", "2g", 0, 0, 0.3292], ["Pt", "1c", 0.5, 0.5, 0], ["Pt", "2e", 0, 0.5, 0.5], ["Pt", "2h", 0.5, 0.5, 0.3384], ["Pt", "4i", 0, 0.5, 0.1776], ["Au", "1a", 0, 0, 0]], "relaxed_in": "r²SCAN", "starting_structure": "a calculated one from the Alexandria database"}, "ground_state": {"method": "r²SCAN", "program": "dft", "energy_above_hull_meV_per_atom": 1, "magnetic_order": "none"}, "notes_on_the_results": {"notes": ["In 10²¹ V/m², Vzz comes out as +4.1 (asymmetry 0.00) at Pt1. That isn't given as a value, since it changes much with the k-points.", "At Au, a coarser mesh of k-points changes the gradient by 20%.", "By Löwdin's projections in the DFT code, Au's d orbitals hold 9.67 electrons, and dxy + dx²−y² − (dxz + dyz)/2 − dz² is −0.03, with z along the axis of Vzz. These counts move charge from anions to cations, so they compare only between sites with like neighbours, and to about 0.03 electron. A positive imbalance makes Vzz more positive, but uneven p orbitals, which aren't counted, often outweigh it.", "The gradient at Pt2, Pt3 and Pt4 is what is left of large parts that cancel.", "The gradient at Au is less sure than the known error says. Those of linear gold(I) were 11 to 38% too small, and those of square-planar gold(III) up to 1.9 mm/s off, most of all where the measured one is near zero.", "At Ti, Pt2, Pt3 and Pt4, a coarser mesh of k-points may change the gradient by up to a quarter, or by 0.04 × 10²¹ V/m² where it is small.", "We haven't compared a gradient at Pt2, Pt3 and Pt4 with measurement, so the known error doesn't cover it."]}, "run_times": {"this_property": ["r²SCAN single point with electric field gradients (12 atoms, 1,014 k-points): 44 s on 4 vCPUs (Intel Xeon).", "r²SCAN single point with electric field gradients on a coarser k-mesh as a check (12 atoms, 486 k-points): 48 s on 4 vCPUs (Intel Xeon).", "r²SCAN single point (12 atoms, 486 k-points): 45 s on 4 vCPUs (Intel Xeon).", "Together these used 9.1 vCPU-minutes."]}}